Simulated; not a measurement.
{"formula": "Cs3Sb2Br9", "space_group": "P-3m1", "property": "relaxed structure and ground state", "method": {"name": "PBEsol", "program": "dft", "in_general": "The crystal is relaxed with density functional theory in a plane-wave PAW code, using PBEsol, a GGA functional, with spin. DFT starts from a learned potential's guess (PET-MAD or PET-OMat) where that lies near the starting structure, and from the starting structure too where the guess goes far. A few collinear magnetic orders are tried wherever a moment survives, and the relaxation keeps the starting symmetry unless such an order lowers it. All this is at 0 K, for perfectly ordered crystals, without zero-point energy, spin–orbit coupling, a Hubbard U or long-range dispersion forces."}, "values": {"volume_Å3_per_atom": 36.83, "density_g_per_cm3": 4.38, "formation_energy_eV_per_atom": -1.193, "band_gap_eV": 1.77, "least_direct_gap_eV": 1.77, "magnetic_order": "none"}, "structure": {"cell": {"a": 7.85, "c": 9.663}, "sites": [["Cs", "1a", 0, 0, 0], ["Cs", "2d", "1/3", "2/3", 0.3334], ["Sb", "2d", "1/3", "2/3", 0.812], ["Br", "3e", 0.5, 0, 0], ["Br", "6i", 0.1688, 0.8312, 0.6619]], "relaxed_in": "PBEsol", "starting_structure": "a measured one from the Crystallography Open Database", "before_relaxation": {"space_group": "P-3m1", "cell": {"a": 7.93, "c": 9.716}, "sites": [["Cs", "1a", 0, 0, 0], ["Cs", "2d", "1/3", "2/3", 0.315], ["Sb", "2d", "1/3", "2/3", 0.82], ["Br", "3e", 0.5, 0, 0], ["Br", "6i", 0.163, 0.837, 0.655]]}}, "measured": ["Measured at an unlisted temperature: a = 7.930 Å and c = 9.716 Å (Izvestiya Akademii Nauk SSSR, Neorganicheskie Materialy 29, 410, 1993; COD 1537138). The relaxed volume is 2.5% smaller. In the measured cell, the relaxed fractional coordinates put every atom within 0.18 Å of its measured place."], "notes_on_the_results": {"notes": ["Relaxed Cs₃Sb₂Br₉: space group P-3m1, 14 atoms in the primitive cell, 36.83 Å³ per atom, 4.38 g/cm³", "Neighbours: Cs1 has 12 Br (6 at 3.92 and 6 at 3.99 Å) [CsBr₁₂ cuboctahedron]. Cs2 has 12 Br (3 at 3.88, 6 at 3.93 and 3 at 3.94 Å) [CsBr₁₂ cuboctahedron]. Sb has 6 Br (3 at 2.67 and 3 at 2.90 Å) [SbBr₆ octahedron, angles 85 to 93°]. Br1 has 2 Sb at 2.90 Å (180° apart) and 4 Cs (2 at 3.92 and 2 at 3.94 Å). Br2 has 1 Sb at 2.67 Å and 4 Cs (1 at 3.88, 2 at 3.93 and 1 at 3.99 Å).", "DFT ends in this structure both from the starting structure and from a learned potential's guess.", "Formation energy: −1.193 eV per atom, from bcc Cs (space group Im-3m), rhombohedral Sb (space group R-3m) and solid Br₂ (space group Cmce).", "Magnetism: no moments survive from a start with parallel spins.", "Band gap (PBEsol): 1.77 eV, direct, at Γ."]}, "run_times": {"this_calculation": ["PBEsol single point, 2 runs (14 atoms, 18 k-points, spin-polarised): 8 s each on 4 vCPUs (AMD EPYC).", "PBEsol relaxation, 2 runs (14 atoms, 18 k-points): 37 s (5 steps) and 54 s (8 steps) on 4 vCPUs (Intel Xeon).", "PBEsol relaxation (14 atoms, 100 k-points, 2 steps): 8 s on 16 vCPUs (Intel Xeon).", "PBEsol single point with band energies, 3 runs (14 atoms, 18 k-points): from 7 s (bands at 15 k-points) to 11 s (bands at 44 k-points) on 4 vCPUs (AMD EPYC), summing to 25 s.", "Together these used 11 vCPU-minutes."]}}